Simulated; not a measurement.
{"formula": "YGa6Al5", "space_group": "Cmmm", "property": "Bader charges", "method": {"name": "r²SCAN, with Bader's analysis of the density", "program": "our DFT code", "known_error": "In our tests on over 100 crystals, our DFT code's and VASP's mean charges of an element differed by 0.01 e in the median, and by about 0.3 e at most, in perchlorates, where our DFT code's match a calculation with all the electrons."}, "notes": ["Sites are numbered by element in the order of the structure's list, and are given only where an element's atoms differ by 0.05 e or more.", "A Bader charge is not an oxidation state: in a salt it's usually smaller, and in an alloy it also counts how the atoms share the space.", "Our own script averages the atoms' charges, and gives any maximum of the density on a bond between two like atoms of a non-metal or metalloid to those atoms.", "Electrons between the atoms, as in an electride, count as an atom's unless the density has a maximum there."], "values": {"mean_charges_e": {"Y": 1.47, "Ga": -0.58, "Al": 0.4}, "charges_of_unlike_sites_e": {"Al1": 0.65, "Al2": 0.03, "Al3": 0.64}, "mean_basin_volumes_Å3": {"Y": 15.8, "Ga": 20.0, "Al": 15.2}}, "structure": {"cell": {"a": 4.258, "b": 11.812, "c": 8.424}, "sites": [["Y", "2a", 0, 0, 0], ["Ga", "4l", 0, 0.5, 0.2618], ["Ga", "8n", 0, 0.1687, 0.2723], ["Al", "2d", 0, 0, 0.5], ["Al", "4i", 0, 0.3131, 0], ["Al", "4j", 0, 0.3367, 0.5]], "relaxed_in": "r²SCAN", "starting_structure": "a calculated one from the Alexandria database"}, "ground_state": {"method": "r²SCAN", "program": "our DFT code", "energy_above_hull_meV_per_atom": 141, "magnetic_order": "none"}, "notes_on_the_results": {"notes": ["The remaining notes are on the crystal's structure and ground state.", "The crystal's relaxation began in space group C2/m with 12 atoms in the primitive cell, and ended within 0.03 Å of the higher symmetry of space group Cmmm."]}, "run_times": {"this_property": ["Our DFT code, r²SCAN single point with Bader charges (12 atoms, 432 k-points): 22 s on 16 vCPUs (Intel Xeon)."]}}